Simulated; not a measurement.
{"formula": "MnUF6·3H2O", "space_group": "C2/c", "property": "Bader charges", "method": {"name": "r²SCAN+U (U = 1.7 eV on Mn and 1 eV on uranium), with Bader's analysis of the density", "program": "our DFT code", "known_error": "In our tests on over 100 crystals, our DFT code's and VASP's mean charges of an element differed by 0.01 e in the median, and by about 0.3 e at most, in perchlorates, where our DFT code's match a calculation with all the electrons."}, "notes": ["A Bader charge is not an oxidation state: in a salt it's usually smaller, and in an alloy it also counts how the atoms share the space.", "Our own script averages the atoms' charges, and gives any maximum of the density on a bond between two like atoms of a non-metal or metalloid to those atoms.", "The values leave out spin–orbit coupling.", "The remaining notes are on the crystal's structure and ground state.", "The ground state's moments on uranium are the spins alone, without the orbital moments that spin–orbit coupling brings. The real moments on uranium, and their order, may be quite different, or they may vanish.", "In our tests on five chlorides and bromides, the gap in r²SCAN with a U was up to 1.5 eV too narrow. We have tested no fluoride, whose gap may be several eV too narrow.", "With spin–orbit coupling a gap in r²SCAN+U is usually too narrow, so it needn't be nearer the real one than the gap without.", "r²SCAN+U can choose the wrong magnetic order, or give one to a crystal that really has none."], "values": {"mean_charges_e": {"Mn": 1.66, "U": 2.93, "O": -1.26, "H": 0.64, "F": -0.78}, "mean_basin_volumes_Å3": {"Mn": 10.0, "U": 15.1, "O": 17.4, "H": 1.8, "F": 14.0}}, "structure": {"cell": {"a": 12.261, "b": 6.976, "c": 8.084, "beta": 92.8}, "sites": [["Mn", "4c", 0.25, 0.25, 0], ["U", "4e", 0, 0.0205, 0.25], ["O", "4e", 0, 0.3804, 0.25], ["O", "8f", 0.1763, 0.4715, 0.5735], ["H", "8f", 0.056, 0.4594, 0.2024], ["H", "8f", 0.1394, 0.3669, 0.5135], ["H", "8f", 0.227, 0.4091, 0.6538], ["F", "8f", 0.0716, 0.1299, 0.5057], ["F", "8f", 0.1148, 0.2124, 0.8368], ["F", "8f", 0.1703, 0.1442, 0.2048]], "relaxed_in": "r²SCAN+U (U = 1.7 eV on Mn and 1 eV on uranium)", "starting_structure": "a measured one from the Crystallography Open Database"}, "ground_state": {"method": "r²SCAN+U", "program": "our DFT code", "energy_above_hull_meV_per_atom": 0, "magnetic_order": "ferromagnetic"}, "run_times": {"this_property": ["Our DFT code, r²SCAN+U single point with Bader charges (34 atoms, 192 k-points, spin-polarised): 84 s on 16 vCPUs (AMD EPYC)."]}}